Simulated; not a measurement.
{"fragment": "BH2", "formula": "BH2", "face": "Ir(100)", "about": "Part of a network of reactions for the thermal atomic layer deposition of Ir on itself. The slab was cut from the crystal at rev-vdW-DF2's lattice (a = 3.859 Å), and is 7.7 Å thick, with its lowest 60% of atoms held. In rev-vdW-DF2 its surface energy is 22% above that of the lowest face that was tried, (111). In rev-vdW-DF2's tests of this slab with Cl, CO and an adatom, a finer k-mesh than the energies' moved an energy of adsorption by up to 0.009 eV (0.5%), a wider cell (where the site was the same) by 0.02 eV (0.9%), and more held layers by 0.06 eV (3.3%), where the percentages are of those energies' mean size. This face is as it was cut. A real clean Ir(100) takes on a denser, nearly hexagonal top layer, which many adsorbates undo, and which wasn't calculated.", "method": "Plane-wave PAW DFT. rev-vdW-DF2 made the structures and vibrations, from starts that learned potentials proposed, and r²SCAN+rVV10, optB88-vdW and RPBE are single points on those structures. optB88-vdW is close kin to rev-vdW-DF2, so their agreement shows little, and RPBE has no dispersion, so it binds large fragments too weakly. A star marks what is adsorbed. Each fragment is alone in its cell on a clean face, where a film that grows is crowded and rough. Energies are electronic, with no zero-point energy unless they say so. The slab is Ir80, with its lowest 48 atoms held, in a cell of 1.19 nm² by 22.5 Å, with a dipole correction. Its k-mesh is 2×2 shifted for structures and 3×3 shifted for energies, which are extrapolated from a Gaussian smearing of 0.2 eV. Each energy had a search for lower electronic states. rev-vdW-DF2's also tested for a magnet, and the other methods have spin only where it found one. Free molecules and solids were relaxed in rev-vdW-DF2 too, in cells and meshes of their own, and each method has one cutoff for them and the slab. Atoms count as bonded within 1.22 times the sum of their covalent radii plus 0.1 Å, and hollows of different stacking aren't told apart. Wavenumbers are with the slab held still, so by the reduced mass the stretch of a bond to one of its atoms is too low, by up to about half where that atom is much the lighter.", "search": "The learned potential PET-MAD relaxed 32 starts, which were made by docking it at random sites. Another learned potential relaxed 96 more starts. DFT relaxed 3 of the proposed structures.", "known_errors": ["Against 9 binding energies of H, O and small molecules on Ru, Rh and Ir, derived from measurements, the mean absolute error was 0.33 eV (29% of the mean size) in rev-vdW-DF2, 0.49 (43%) in r²SCAN+rVV10, 0.33 (29%) in optB88-vdW and 0.29 (25%) in RPBE. In rev-vdW-DF2, all of them were too strong. RPBE's error is mostly that of NH₃ and two alkanes, which it binds too weakly or not at all. In rev-vdW-DF2, 7 differences between them of over 0.2 eV (0.61 on average) were 25% off, and 100% had the right sign. So rev-vdW-DF2 missed our pass mark (0.2 eV and 25%, with differences under 50% off and 85% right in sign). Trends between faces are barely tested. No measured case had a halogen, a precursor or a large ligand, or was on Mo or a compound.", "A random 75 early fragments were searched again, about three times as hard and from another seed. In rev-vdW-DF2 that found a state over 0.1 eV lower (3% of a mean formation energy) in 6 of them, by at most 0.8 eV. The larger ones among them had had about 50 to 65 starts on PET-MAD, where later ones have 112."], "first_starts_that_became_something_else_on_PET-MAD": {"BH* + H*": 22, "B* + 2 H*": 10}, "outcome": "No minimum was found in which it stays whole. In rev-vdW-DF2 the lowest of its starts relaxed to B* + 2 H*.", "run_times": ["a search for a fragment's poses with the learned potential PET-MAD (83 atoms): 142 s on 16 vCPUs (Intel Xeon).", "relaxations with a learned potential, and not DFT (83 atoms): 14 s on one shared H100.", "rev-vdW-DF2 relaxation of a slab, 4 runs (80 to 83 atoms): 58 to 412 s each on 16 vCPUs (AMD EPYC, Intel Xeon).", "rev-vdW-DF2 single point on a slab, with a search for lower electronic states, 2 runs (80 atoms): 42 to 414 s each on 16 vCPUs (AMD EPYC).", "r²SCAN+rVV10 single point on a slab, with a search for lower electronic states (80 atoms): 184 s on 16 vCPUs (AMD EPYC).", "optB88-vdW single point on a slab, with a search for lower electronic states (80 atoms): 99 s on 16 vCPUs (Intel Xeon).", "RPBE single point on a slab, with a search for lower electronic states (80 atoms): 84 s on 16 vCPUs (Intel Xeon)."]}